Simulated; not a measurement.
{"material": "ZrO2 with uncompensated vacancies on 4.69% of the O sites, stress-free", "series": ["ZrO2 with n uncompensated anion vacancies, in a cell of 32 formula units, stress-free: the number n changes", "Fluorite oxides with 3 uncompensated anion vacancies, in a cell of 32 formula units, stress-free: the host changes"], "method": "Plane-wave PAW DFT in our DFT code, with static nuclei, in a neutral periodic cell of 32 formula units, Zr32O61. Structures were searched with the learned potential PET-MAD, which also proposed the steps, and relaxed on r²SCAN+rVV10's forces at the k-point (¼, ¼, ¼). Values in r²SCAN, PBEsol and LDA are each relaxed again in that functional, on its own lattice, and HSE06's are single points on the r²SCAN+rVV10 structures. Energies, gaps and charges are taken on four k-points that include Γ, after a search for lower electronic states, which also tries spin in the main method, and in the others if the gap is narrow. A gap is between the last filled and the first empty level there, a defect's included. The smooth cutoff is centred at 570 eV, or 510 eV in HSE06. The cell's edges are free and its angles held. The polar phase's long axis is a, its polar and spacer layers alternate along b, and its polar axis is c. Space groups are those of the pure oxides. The starting state was tested for a plateau by relaxing its atoms further, towards 0.001 eV/Å, and then its cell if they moved, and any fall of over 0.5 meV per formula unit was kept. The reversed states and any minimum on a route weren't tested so. Coordinations are Hoppe's effective ones, with their weighted bond lengths. The dopants' and vacancies' sites aren't searched again in the reversed state, so it can differ in energy. Uniform reversal is a climbing elastic band on which the rows of anions along c are held in step, as is the ions' net shift along a and b. The atoms are otherwise free. A barrier is its top over the starting state. That top wasn't tested for a second unstable direction, so a lower way may lie beside it. The polarisation is half the charge that a reversal moves along c, by Berry phases. Those phases, and the images' and the reversed state's energies, are at (¼, ¼, ¼). The steepest slope is the field along c at which the band's own path would run downhill throughout. Nothing is relaxed in a field, so it only estimates the intrinsic coercive field. Real films switch by nuclei and moving walls, at lower fields. The free path holds no atoms, and its barrier depends on the cell's size. It was searched with PET-MAD, on which its way between the saddles rests. The other methods have only the saddle that is highest in the main one. PET-MAD would relax an uncompensated vacancy as a charged one, so it searched with those filled, and DFT refined the summits with them empty. So a path that begins at such a vacancy wasn't looked for.", "known_errors": ["The checks against measurements give mean differences, for r²SCAN+rVV10 unless another method is named. Our marks were set beforehand. A value's is in brackets, and changes between compositions or stresses have to be within 50% of their size, with 80% going the right way.", "The polarisation by the tetragonal route, against spontaneous ones inferred from Y-doped HfO2 films: 12% off on 3 values (mark 20%). This met our marks.", "That polarisation, against √3 times the remanent one of (111) HfO2 films with Ce, Y or Zr: 2.1 times as large on 5 values (mark 20%); the changes are 46% off; 2 of 2 go the right way. This missed our marks. A remanent value counts only the part of a film that is polar and switches.", "The steepest slope of a uniform reversal's energy against its polarisation, on the route where it's least, against the coercive fields along c of (111) HfO2 films with Ce, Y or Zr: 7.7 times as large on 5 values (mark 50%). This missed our marks. Films switch by nuclei and moving walls.", "Barriers have no measured values. Other dopants weren't checked, nor the effects of vacancies or strain.", "VASP's r²SCAN+rVV10 differs by 4% on 22 barriers (of 74 meV per formula unit on average).", "In undoped crystals, on 24 barriers (of 106 meV per formula unit on average), the differences from the RPA are 5% for r²SCAN+rVV10, 7% for r²SCAN, 5% for PBEsol, 9% for LDA and 12% for HSE06.", "The free path is searched twice, the second time harder, and the lower sound one is kept. ", "Our DFT code warns that the Berry phases' mesh is coarse, but 2×2×4 k-points changed 15 polarisations by 0.3% at most.", "Another quasi-random arrangement of the dopants changed 48 uniform barriers by 11% on average, and 37 meV per formula unit at most."], "doubts": ["Some of these results are doubtful; see the notes after them."], "starting_state": {"r²SCAN+rVV10": {"a_b_c_A": [5.268, 5.064, 5.052], "volume_per_cation_site_A3": 33.7, "by_element": {"Zr": {"coordination": 6.4, "bond_A": 2.142, "bader_charge_e": 2.57}, "O": {"coordination": 3.4, "bond_A": 2.141, "bader_charge_e": -1.35}}, "mean_anion_shifts_from_fluorite_A": {"tetragonal_along_a": 0.374, "polar_along_c": 0.317, "antipolar_along_c": 0.311}}, "gap_eV": {"r²SCAN+rVV10": 1.57, "HSE06": 2.18}}, "uniform_reversal": {"by the tetragonal structure": {"motion": "The threefold oxygens go back through their fluorite sites, and the same layers end polar.", "barrier_meV_per_formula_unit": {"r²SCAN+rVV10": 43.5, "r²SCAN": 41.7, "PBEsol": 44.9, "LDA": 42.9, "HSE06": 40.3}, "polarisation_uC_per_cm2": {"r²SCAN+rVV10": 56.9, "r²SCAN": 54.7, "PBEsol": 57.9, "LDA": 60.2}, "steepest_slope_as_a_field_there_and_back_MV_per_cm": {"r²SCAN+rVV10": [11.2, 11.3], "r²SCAN": [10.9, 11.0], "PBEsol": [11.5, 11.5], "LDA": [11.8, 11.9]}, "reversed_state's_energy_meV_per_formula_unit": {"r²SCAN+rVV10": 0.0, "r²SCAN": 0.0, "PBEsol": 0.0, "LDA": 0.0}, "r²SCAN+rVV10": {"tetragonal_minimum": "yes", "anions'_mean_travel_against_the_cations_A": 0.635, "effective_charge_of_an_anion_over_that_travel_e": -1.98, "images": {"charge_switched_uC_per_cm2": [0.0, 6.0, 10.1, 14.6, 20.5, 29.2, 35.1, 45.2, 57.1, 66.2, 74.7, 85.0, 93.9, 104.0, 113.7], "energy_meV_per_formula_unit": [0.0, 4.7, 12.1, 22.6, 35.4, 43.3, 40.7, 28.9, 20.9, 26.3, 36.8, 43.6, 34.2, 11.2, 0.0], "largest_force_left_eV_per_A": 0.08}}, "top": {"r²SCAN+rVV10": {"a_b_c_A": [5.231, 5.087, 5.089], "volume_per_cation_site_A3": 33.85, "by_element": {"Zr": {"coordination": 6.1, "bond_A": 2.135, "bader_charge_e": 2.58}, "O": {"coordination": 3.2, "bond_A": 2.135, "bader_charge_e": -1.35}}, "mean_anion_shifts_from_fluorite_A": {"tetragonal_along_a": 0.31, "polar_along_c": -0.148, "antipolar_along_c": -0.113}}, "gap_eV": {"r²SCAN+rVV10": 1.34, "HSE06": 1.97}}}, "with the layers changing roles": {"motion": "The spacer layers turn polar as the polar ones turn into spacers. Halfway is the Pbcn structure, or the tetragonal one where the antipolar shift vanishes.", "barrier_meV_per_formula_unit": null, "no_polarisation": {"r²SCAN+rVV10": "The gap falls under 0.15 eV on this route.", "r²SCAN": "The Berry phase's branch couldn't be followed from one image to the next.", "PBEsol": "The gap falls under 0.15 eV on this route.", "LDA": "The gap falls under 0.15 eV on this route."}, "reversed_state's_energy_meV_per_formula_unit": {"r²SCAN+rVV10": 23.2, "r²SCAN": 23.3, "PBEsol": 21.4, "LDA": 19.1}, "antipolar_shift_near_halfway_A": {"r²SCAN+rVV10": 0.01, "r²SCAN": 0.0, "PBEsol": 0.01, "LDA": 0.01}, "r²SCAN+rVV10": {"images": {"energy_meV_per_formula_unit": [0.0, 79.5, 79.7, 74.6, 79.6, 45.1, 37.1, 36.3, 84.1, 73.5, 50.2, 23.6, 23.5, 25.5, 95.9, 94.4, 90.8, 83.4, 74.4, 62.1, 23.2], "largest_force_left_eV_per_A": 2.9}}, "top": {"r²SCAN+rVV10": {"a_b_c_A": [5.22, 5.093, 5.091], "volume_per_cation_site_A3": 33.83, "by_element": {"Zr": {"coordination": 6.2, "bond_A": 2.144, "bader_charge_e": 2.58}, "O": {"coordination": 3.3, "bond_A": 2.143, "bader_charge_e": -1.36}}, "mean_anion_shifts_from_fluorite_A": {"tetragonal_along_a": 0.284, "polar_along_c": -0.043, "antipolar_along_c": 0.072}}, "gap_eV": {"r²SCAN+rVV10": 0.61, "HSE06": 1.1}}}, "across the cation planes": {"motion": "The threefold oxygens go on through a plane of cations, by the Pbcm structure. That moves charge the opposite way to the other two routes.", "barrier_meV_per_formula_unit": {"r²SCAN+rVV10": 98.3, "r²SCAN": 115.7, "PBEsol": 101.0, "LDA": 87.2, "HSE06": 137.4}, "polarisation_uC_per_cm2": {"r²SCAN+rVV10": 63.3, "r²SCAN": 65.0, "PBEsol": 62.9, "LDA": 62.4}, "steepest_slope_as_a_field_there_and_back_MV_per_cm": {"r²SCAN+rVV10": [11.3, 11.2], "r²SCAN": [12.8, 12.5], "PBEsol": [11.9, 11.7], "LDA": [10.9, 10.8]}, "reversed_state's_energy_meV_per_formula_unit": {"r²SCAN+rVV10": 2.0, "r²SCAN": 2.0, "PBEsol": 2.3, "LDA": 2.5}, "r²SCAN+rVV10": {"anions'_mean_travel_against_the_cations_A": 0.691, "effective_charge_of_an_anion_over_that_travel_e": -2.02, "images": {"charge_switched_uC_per_cm2": [0.0, 8.0, 18.2, 31.2, 46.6, 63.6, 80.3, 95.5, 108.4, 118.6, 126.6], "energy_meV_per_formula_unit": [0.0, 6.8, 27.7, 58.2, 86.4, 98.1, 86.7, 59.2, 29.3, 8.7, 2.0], "largest_force_left_eV_per_A": 0.07}}, "top": {"r²SCAN+rVV10": {"a_b_c_A": [5.304, 5.051, 4.848], "volume_per_cation_site_A3": 32.47, "by_element": {"Zr": {"coordination": 6.0, "bond_A": 2.135, "bader_charge_e": 2.56}, "O": {"coordination": 3.1, "bond_A": 2.125, "bader_charge_e": -1.34}}, "mean_anion_shifts_from_fluorite_A": {"tetragonal_along_a": 0.403, "polar_along_c": 0.637, "antipolar_along_c": 0.637}}, "gap_eV": {"r²SCAN+rVV10": 1.85, "HSE06": 2.46}}}}, "easiest_uniform_route": {"r²SCAN+rVV10": "by the tetragonal structure", "r²SCAN": "by the tetragonal structure", "PBEsol": "by the tetragonal structure", "LDA": "by the tetragonal structure", "HSE06": "by the tetragonal structure"}, "lowest_free_path_found": {"search": "PET-MAD relaxed 14 paths, towards 3 reversed states. The one that was kept, by its r²SCAN+rVV10 top, began as the route with the layers changing roles, taken as a moving front. It has 2 high summits in PET-MAD, of which r²SCAN+rVV10 refined 2.", "barrier_meV_per_formula_unit": {"r²SCAN+rVV10": 38.5, "HSE06": 38.0}, "r²SCAN+rVV10": {"barrier_eV_per_cell": 1.23, "barrier_over_the_lowest_uniform_one": 0.89, "rows_of_oxygen_at_the_top": {"under a fifth of the way": 8, "on their way": 6, "over four fifths of the way": 2}}, "top": {"r²SCAN+rVV10": {"a_b_c_A": [5.214, 5.084, 5.087], "volume_per_cation_site_A3": 33.71, "by_element": {"Zr": {"coordination": 6.2, "bond_A": 2.141, "bader_charge_e": 2.58}, "O": {"coordination": 3.2, "bond_A": 2.14, "bader_charge_e": -1.35}}, "mean_anion_shifts_from_fluorite_A": {"tetragonal_along_a": 0.295, "polar_along_c": 0.108, "antipolar_along_c": 0.079}}, "gap_eV": {"r²SCAN+rVV10": 1.28, "HSE06": 1.9}}}, "changes": {"from": "ZrO2, stress-free", "the barrier to uniform reversal by the tetragonal structure, in meV per formula unit": {"r²SCAN+rVV10": 1.3, "r²SCAN": 0.9, "PBEsol": 3.4, "LDA": 3.9, "HSE06": -0.8, "methods_agree_on_the_sign": "too close to tell"}, "the barrier to uniform reversal across the cation planes, in meV per formula unit": {"r²SCAN+rVV10": -30.8, "r²SCAN": -26.7, "PBEsol": -33.8, "LDA": -43.5, "HSE06": -26.4, "methods_agree_on_the_sign": "yes"}, "the barrier on the lowest free path found, in meV per formula unit": {"r²SCAN+rVV10": -3.7, "HSE06": -2.9, "methods_agree_on_the_sign": "yes among these, but there is no value in r²SCAN, PBEsol and LDA", "note": "The two paths lead to different reversed states, by different routes, which the methods can rank differently. The two paths differ in kind, as only one has its rows in step at its top."}, "the polarisation that reverses by the tetragonal structure, in μC/cm²": {"r²SCAN+rVV10": 3.2, "r²SCAN": 3.0, "PBEsol": 3.4, "LDA": 3.8, "methods_agree_on_the_sign": "yes"}, "the polarisation that reverses across the cation planes, in μC/cm²": {"r²SCAN+rVV10": -3.2, "r²SCAN": -2.8, "PBEsol": -3.3, "LDA": -3.7, "methods_agree_on_the_sign": "yes"}}, "r²SCAN+rVV10_structure_at_the_top_by_the_tetragonal_structure": {"cell_A": [[10.462, 0.0, 0.0], [0.0, 10.173, 0.0], [0.0, 0.0, 10.178]], "fractional_positions": {"Zr": "0.9900 0.9973 0.0274; 0.9937 0.0029 0.5297; 0.0061 0.2488 0.2804; 0.0094 0.2450 0.7820; 0.9931 0.5031 0.0316; 0.9938 0.5014 0.5310; 0.0085 0.7474 0.2820; 0.0083 0.7412 0.7793; 0.2551 0.0066 0.2823; 0.2580 0.0016 0.7812; 0.2412 0.2400 0.0375; 0.2455 0.2430 0.5269; 0.2564 0.5023 0.2799; 0.2579 0.5000 0.7808; 0.2442 0.7487 0.0317; 0.2415 0.7445 0.5316; 0.4961 0.0046 0.0282; 0.4914 0.0037 0.5289; 0.5090 0.2508 0.2743; 0.5087 0.2409 0.7850; 0.4904 0.5056 0.0290; 0.4904 0.5004 0.5307; 0.5062 0.7487 0.2795; 0.5046 0.7461 0.7797; 0.7581 0.0033 0.2791; 0.7579 0.9980 0.7753; 0.7478 0.2485 0.0267; 0.7389 0.2478 0.5323; 0.7578 0.5058 0.2808; 0.7562 0.5019 0.7796; 0.7419 0.7465 0.0293; 0.7388 0.7433 0.5300", "O": "0.1081 0.1143 0.3958; 0.1459 0.1143 0.6533; 0.1060 0.1165 0.9108; 0.0897 0.3551 0.1299; 0.1606 0.3623 0.3836; 0.0835 0.3572 0.6332; 0.1662 0.3562 0.8808; 0.1450 0.6160 0.1515; 0.1045 0.6157 0.4022; 0.1439 0.6151 0.6523; 0.1046 0.6133 0.9013; 0.0893 0.8656 0.1362; 0.1637 0.8584 0.3846; 0.0864 0.8588 0.6326; 0.1605 0.8609 0.8829; 0.3909 0.1322 0.1576; 0.3945 0.1399 0.6425; 0.3608 0.1347 0.9006; 0.3392 0.3904 0.1287; 0.4091 0.3819 0.3816; 0.3298 0.3976 0.6220; 0.4200 0.3976 0.8715; 0.3949 0.6347 0.1517; 0.3538 0.6331 0.4004; 0.3952 0.6354 0.6508; 0.3541 0.6357 0.9020; 0.3370 0.8907 0.1302; 0.4133 0.8975 0.3776; 0.3378 0.8892 0.6340; 0.4117 0.8900 0.8819; 0.6475 0.1138 0.1427; 0.5973 0.1195 0.4004; 0.6436 0.1162 0.6580; 0.5907 0.3627 0.1272; 0.6623 0.3625 0.3811; 0.5836 0.3568 0.6280; 0.6663 0.3493 0.8739; 0.6452 0.6172 0.1516; 0.6030 0.6180 0.4022; 0.6435 0.6124 0.6518; 0.6060 0.6169 0.9010; 0.5870 0.8591 0.1318; 0.6632 0.8621 0.3816; 0.5878 0.8580 0.6326; 0.6571 0.8689 0.8875; 0.9041 0.1311 0.1519; 0.8515 0.1368 0.4017; 0.8962 0.1325 0.6524; 0.8487 0.1255 0.9023; 0.8406 0.3894 0.1365; 0.9124 0.3946 0.3825; 0.8356 0.3890 0.6324; 0.9116 0.3826 0.8878; 0.8963 0.6353 0.1508; 0.8546 0.6390 0.4002; 0.8930 0.6321 0.6519; 0.8546 0.6285 0.9026; 0.8357 0.8897 0.1302; 0.9159 0.8966 0.3755; 0.8373 0.8896 0.6241; 0.9095 0.8821 0.8794"}}, "notes_on_the_results": {"doubts": ["A force of 1.08 eV/Å is left in the top of the route with the layers changing roles, so its energy isn't given.", "In r²SCAN, PBEsol and LDA, the top of the route with the layers changing roles didn't settle, so it has no value there.", "In r²SCAN the band with the layers changing roles doubles back, so its top isn't counted as this route's barrier.", "In PBEsol the band with the layers changing roles doubles back, so its top isn't counted as this route's barrier.", "In LDA the band with the layers changing roles doubles back, so its top isn't counted as this route's barrier.", "In images of the route with the layers changing roles, our DFT code warned of changed_order and no_initial_moments.", "The search for electronic states lowered the top of the route with the layers changing roles by 0.39 eV a cell in r²SCAN+rVV10 and 0.56 eV a cell in HSE06. The lower energy is used, but the atoms weren't relaxed again in that state.", "r²SCAN+rVV10 found no saddle near the free path's top, which was only relaxed across PET-MAD's path, and wasn't relaxed in other functionals."]}, "run_times": ["tighter r²SCAN+rVV10 relaxations of the phases in our DFT code, 4 runs (93 atoms): 57 to 226 s each on 8 vCPUs (AMD EPYC, Intel Xeon).", "one route's r²SCAN+rVV10 relaxations and elastic bands in our DFT code, with starts and steps from PET-MAD, 3 runs (93 atoms): 3,151 to 22,870 s each on 8 vCPUs (AMD EPYC).", "one route's r²SCAN+rVV10 relaxations and elastic bands in our DFT code, with starts and steps from PET-MAD (93 atoms): 2,107 s on 4 vCPUs (AMD EPYC).", "a search for paths with PET-MAD, and its r²SCAN+rVV10 saddles in our DFT code, 2 runs (93 atoms): 1,994 to 3,266 s each on 16 vCPUs (AMD EPYC, Intel Xeon).", "r²SCAN+rVV10 single points in our DFT code, with a search for lower electronic states and Bader charges (93 atoms): 1,847 s on 16 vCPUs (AMD EPYC).", "the phases, bands and saddle relaxed again in r²SCAN, in our DFT code, with steps from PET-MAD (93 atoms): 24,557 s on 8 vCPUs (AMD EPYC).", "tighter r²SCAN relaxations of the phases in our DFT code (93 atoms): 391 s on 8 vCPUs (Intel Xeon).", "r²SCAN single points in our DFT code, with a search for lower electronic states (93 atoms): 667 s on 16 vCPUs (AMD EPYC).", "the phases, bands and saddle relaxed again in PBEsol, in our DFT code, with steps from PET-MAD (93 atoms): 21,156 s on 8 vCPUs (AMD EPYC).", "tighter PBEsol relaxations of the phases in our DFT code (93 atoms): 191 s on 8 vCPUs (AMD EPYC).", "PBEsol single points in our DFT code, with a search for lower electronic states (93 atoms): 159 s on 16 vCPUs (AMD EPYC).", "the phases, bands and saddle relaxed again in LDA, in our DFT code, with steps from PET-MAD (93 atoms): 20,981 s on 8 vCPUs (AMD EPYC).", "tighter LDA relaxations of the phases in our DFT code (93 atoms): 162 s on 8 vCPUs (AMD EPYC).", "LDA single points in our DFT code, with a search for lower electronic states (93 atoms): 519 s on 16 vCPUs (AMD EPYC).", "HSE06 single points in our DFT code, with a search for lower electronic states (93 atoms): 242 s on one H200.", "r²SCAN+rVV10 single points in our DFT code, with a search for lower electronic states and Berry phases (93 atoms): 2,778 s on 16 vCPUs (AMD EPYC).", "r²SCAN single points in our DFT code, with a search for lower electronic states and Berry phases (93 atoms): 2,076 s on 16 vCPUs (AMD EPYC).", "PBEsol single points in our DFT code, with a search for lower electronic states and Berry phases (93 atoms): 1,274 s on 16 vCPUs (AMD EPYC).", "LDA single points in our DFT code, with a search for lower electronic states and Berry phases (93 atoms): 1,472 s on 16 vCPUs (AMD EPYC)."]}